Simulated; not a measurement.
{"formula": "Ba3NF3", "space_group": "P2_1/m", "property": "point defect", "of": {"defect": "C on N's site"}, "method": {"name": "r²SCAN supercell at one k-point, searched from several starting structures in PBEsol, relaxed in VASP, given its energies by single points in our DFT code, corrected for its size, and set against HSE06's band edges", "program": "VASP 6.6.1 for the supercells' structures, with our DFT code for their energies, our DFT code for the band edges and the permittivity, and pydefect 0.10.1 for the correction", "known_error": "Twenty-four acceptors' levels were 0.26 eV from measured ones on average, and mostly too deep; formation energies were 0.5 eV off for Schottky and Frenkel pairs, nearly all in halides, and a like calculation of neutral oxygen vacancies was 0.8 eV off. All those tests but the oxygen vacancies' had VASP's energies for the supercells, and not our DFT code's. The cells weren't relaxed again in our DFT code, which would usually change the energies only slightly. A capture's relaxation and emission peak are more sensitive to that."}, "notes": ["Charges from +1 to −1 were calculated, in a supercell of 56 atoms whose images lie 11.1 Å apart. There, at one mean-value k-point, away from Γ, VASP relaxed nine defect structures with PBEsol, and then, with r²SCAN, the best at each charge that the defect held. A relaxation stops, often at its first step in the second functional, once it is predicted to gain under 4 meV more in the first or 8 meV in the second, and that gain is counted. One that runs out of steps may have up to 50 meV left. The size correction (after Kumagai and Oba) uses a static permittivity of 14 to 37 by axis.", "Each charge's spin was chosen at a k-point that splits degenerate levels, and in PBEsol unless another came close there, so a higher one may be the true one. Only the nearest neighbours are listed, so longer bonds may be left out.", "The remaining notes are on the crystal's structure and ground state.", "The gap in r²SCAN is typically 20 to 30% too narrow, by our tests."], "caution": "Some of these results are doubtful; see the notes after them.", "values": {"host_band_gap_eV": 2.27, "stable_charges": [1, 0, -1], "transition_levels": [{"charges": "+1/0", "above_valence_band_eV": 0.93, "below_conduction_band_eV": 1.35}, {"charges": "0/-1", "above_valence_band_eV": 1.66, "below_conduction_band_eV": 0.61}], "formation_energy_with_fermi_level_at_valence_band_top_eV": {"+1": null, "0": 4.21, "-1": 5.87}, "formation_energy_with_fermi_level_in_mid_gap_eV": 4.21, "growth_for_these_energies": {"chemical_potentials_from_elements_at_0_K_eV": {"C": -1.61, "N": -0.82}, "in_equilibrium_with": ["the phases into which the crystal would decompose, in its place", "solid BaF₂ from the Materials Project", "solid Ba₂NF from the Materials Project", "solid Ba₁₂N₇ from our own calculations", "solid Ba₄(CN₂)N₂ from the Materials Project"]}, "unpaired_electrons": {"+1": null, "0": 1, "-1": 0}, "capture_of_a_carrier": {"charge_before": -1, "captures": "hole", "zero_phonon_line_eV": 1.66, "relaxation_energy_eV": 0.67, "mean_phonon_energy_meV": 30, "huang_rhys_factor": 22.4, "classical_barrier_to_nonradiative_capture_eV": 0.37, "emission_peak_if_radiative_eV": 0.99, "emission_width_at_300_K_eV": 0.46}}, "structure": {"cell": {"a": 7.602, "b": 4.052, "c": 10.602, "beta": 102.14}, "sites": [["Ba", "2e", 0.0831, 0.25, 0.3677], ["Ba", "2e", 0.2247, 0.25, 0.9244], ["Ba", "2e", 0.5933, 0.25, 0.3453], ["N", "2e", 0.1675, 0.25, 0.657], ["F", "2e", 0.0103, 0.25, 0.108], ["F", "2e", 0.5544, 0.25, 0.0977], ["F", "2e", 0.6478, 0.25, 0.6053]], "relaxed_in": "r²SCAN", "starting_structure": "a calculated one from the Alexandria database"}, "ground_state": {"method": "r²SCAN", "program": "our DFT code", "energy_above_hull_meV_per_atom": 41, "magnetic_order": "none"}, "notes_on_the_results": {"notes": ["Aligned by the mean electrostatic potential, HSE06's valence-band top lies 0.49 eV below r²SCAN's, and its conduction-band bottom 0.25 eV above r²SCAN's, whose gap is 1.53 eV with the supercell's settings. Unless it is said below, a deep level stays put while those edges move, so its depth changes by that edge's shift.", "The formation energies and levels are from single points in our DFT code with r²SCAN, at the same k-point, on the structures that VASP relaxed: the perfect cell's and the defect's at charges of +1, 0 and −1, and also as the trapped hole distorts it. The elements' energies are our DFT code's too, as the chemical potentials are. The structures, the spins, the orbitals that decide which states count and the relaxation that follows a capture are VASP's. So are r²SCAN's own gap and band edges above, and the energy by which the perfect crystal traps a carrier, which therefore compares only roughly with the energies here.", "At a charge of −1, it has 6 Ba at 2.77 to 2.96 Å, where N had 6 Ba at 2.73 to 3.00 Å. At a charge of 0, with one unpaired electron and 68% of the atoms' spin on one C, it has 6 Ba at 2.70 to 3.01 Å, where N had 6 Ba at 2.73 to 3.00 Å. At a charge of +1, with two unpaired electrons and 73% of the atoms' spin on one C, it has 6 Ba at 2.85 to 3.12 Å, where N had 6 Ba at 2.73 to 3.00 Å.", "By these energies the crystal can't form from F₂ and N₂ at 1000 K and 1 bar (−1.09 eV for F and −1.03 eV for N), so, of the growths that its competing phases allow, the one that needs the least of those gases is taken, whether or not it is the best. These energies put the crystal 41 meV per atom above its competing phases of other formulas, so it is taken as level with them, which narrows the chemical potentials' range or fixes them.", "At a charge of −1 the defect can capture a hole from the valence-band top, which frees 1.66 eV. The atoms then move, by 3.2 amu^½ Å in mass-weighted distance, and give 0.67 eV to phonons, so the emission peaks at 0.99 eV. Of that relaxation, 0.43 eV is the correction for the cell's size, mostly for the ions' polarisation beyond it. The motion and its forces are only those within the cell. By the forces that set off that motion, the phonons' mean energy is 30 meV, and so the Huang–Rhys factor is 22. That makes the band 0.33 eV wide at half its height in the cold, and 0.46 eV at 300 K. The two states' parabolas cross 0.37 eV up, which is the classical barrier to capture without light. Any error in HSE06's gap passes into these energies. Stiff modes rule the phonons' mean energy, so the Huang–Rhys factor is a lower bound. The hole is taken from its band's edge, though by this method it first traps itself in this crystal, by 0.48 eV, which would lower the zero-phonon line by as much. In our tests in GaN, this method's emission peaks were 0.15 to 0.9 eV too low.", "With two or more holes, this defect may have a lower structure than the search found, since the atoms around it can then bond or move in more ways than were tried. So the values that this is likeliest to change aren't given, and the others are for the structures that were found."]}, "run_times": {"this_property": ["Our DFT code, r²SCAN single point (14 atoms, 30 k-points): 10 s on 4 vCPUs (Intel Xeon).", "Our DFT code, HSE06 single point with band energies (14 atoms, 30 k-points, bands at 5 k-points): 84 s on 16 vCPUs (AMD EPYC).", "Our DFT code, r²SCAN single point with band energies (14 atoms, 70 k-points, bands at 4 k-points): 17 s on 4 vCPUs (Intel Xeon).", "Our DFT code, r²SCAN DFPT Γ-point phonons, permittivity and Born charges with their ground state (14 atoms, 48 k-points, further k-points of its own for the field's response): 52 s on 16 vCPUs (AMD EPYC).", "pydefect, finite-size charge corrections, 17 runs: 2 to 4 s each on 4 vCPUs (AMD EPYC), summing to 49 s.", "Our DFT code, r²SCAN single point, 5 runs (56 atoms, 1 k-point): from 23 s (charged cell) to 64 s (spin-polarised, charged cell) on 4 vCPUs (Intel Xeon), summing to 3.5 min.", "Our DFT code, r²SCAN single point with band energies (14 atoms, 70 k-points, bands at 14 k-points): 19 s on 4 vCPUs (Intel Xeon).", "Its runs, timed or not, include those on the perfect crystal, and any on an element, but not those behind its hull of competing phases."]}}